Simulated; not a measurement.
{"formula": "Ra2NH", "space_group": "P-3m1", "property": "spin–orbit splittings at the band edges", "method": {"name": "r²SCAN with spin–orbit coupling", "program": "dft", "known_error": "In our tests on 11 semiconductors with no atom heavier than tellurium, r²SCAN's split-off energies were typically 5% under the measured ones (in Carrier and Wei, arXiv:cond-mat/0403409), while its gaps are usually too narrow, and its spin splittings have had only one test against measurement (Sakano et al., arXiv:1205.3005)."}, "notes": ["The bands, and so the gap, were made self-consistent with spin–orbit coupling, with no atom moved.", "The crystal has an inversion, which with time reversal keeps every level twofold, so no band's spins are split.", "The remaining notes are on the crystal's structure and ground state.", "Nearly all the compounds of Ra from which the hull is built are copies of like elements' compounds, so a missing competing phase is likelier than usual.", "The gap in r²SCAN+rVV10 is typically 20 to 30% too narrow, by our tests."], "values": {"r²SCAN_gap_without_the_coupling_eV": 1.39, "r²SCAN_gap_with_the_coupling_eV": 1.31, "valence_top_at": "L", "conduction_bottom_at": "A", "valence_spin_splitting_meV": 0, "valence_spin_splitting_coefficient_α_eV_Å": 0, "conduction_spin_splitting_meV": 0, "conduction_spin_splitting_coefficient_α_eV_Å": 0}, "structure": {"cell": {"a": 4.019, "c": 7.049}, "sites": [["Ra", "2d", "1/3", "2/3", 0.2249], ["N", "1a", 0, 0, 0], ["H", "1b", 0, 0, 0.5]], "relaxed_in": "r²SCAN+rVV10", "starting_structure": "a guess, made by putting other elements into another crystal's structure, with its cell estimated from like compounds, by learned potentials and a fit to DFT's volumes"}, "ground_state": {"method": "r²SCAN+rVV10", "program": "dft", "energy_above_hull_meV_per_atom": 0, "magnetic_order": "none"}, "notes_on_the_results": {"notes": ["Without the coupling, neither edge is a threefold level that lies clear of the other bands, so no split-off energy is given."]}, "run_times": {"this_property": ["r²SCAN single point, 2 runs (4 atoms): 4 s (144 k-points) and 7 s (450 k-points) on 4 vCPUs (AMD EPYC).", "r²SCAN single point with band energies, 2 runs (4 atoms, 144 k-points): 5 s (bands at 11 k-points) and 7 s (bands at 83 k-points) on 4 vCPUs (AMD EPYC).", "r²SCAN+SOC single point with band energies (4 atoms, 144 k-points, with a search for the band edges over many further k-points): 19 s on 16 vCPUs (AMD EPYC).", "Together these used 6.6 vCPU-minutes."]}}